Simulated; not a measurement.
{"formula": "Na4Ga3Si3O12Br", "space_group": "P-43n", "property": "shifts of the vibrations at Γ with pressure", "method": {"name": "harmonic modes at Γ, from force constants by perturbation theory in r²SCAN, in cells with 2% less and more volume, with the shape and atoms relaxed", "program": "The DFT code, with our own scripts for the modes and their slopes", "known_error": "In our tests on 14 insulators without moments, half of 62 measured slopes, all under 10 cm⁻¹ per GPa, were met within 0.4, and nine in ten within 1.1."}, "notes": ["A Grüneisen parameter is −d ln ν/d ln V, and a slope is that times the frequency over the bulk modulus, both at zero pressure and 0 K.", "In our tests, two codes' Grüneisen parameters differed by up to 0.15 for lines above 170 cm⁻¹, and mostly by up to 0.4 for those from 90 to 150, and none under 90 was compared. For a line near 90 cm⁻¹ that pressure softens fast, they were −5.9 and −4.4.", "Polar modes are taken at their transverse frequencies.", "The remaining notes are on the crystal's structure and ground state.", "The gap in r²SCAN is typically 20 to 30% too narrow, by our tests."], "values": {"highest_mode_slope_cm-1_per_GPa": 5.4, "highest_mode_gruneisen_parameter": 0.31, "least_gruneisen_parameter_of_modes_from_50_cm-1": -1.4, "modes": [{"frequency_cm-1": 54, "symmetry": "T1", "allowed_in": "neither Raman nor infrared", "gruneisen_parameter": -0.4, "slope_cm-1_per_GPa": -0.3, "kinetic_energy_and_motion": "Br 78%, Na 17%"}, {"frequency_cm-1": 67, "symmetry": "T2", "allowed_in": "Raman and infrared", "gruneisen_parameter": 0.1, "slope_cm-1_per_GPa": 0.1, "kinetic_energy_and_motion": "Br 63%"}, {"frequency_cm-1": 80, "symmetry": "T1", "allowed_in": "neither Raman nor infrared", "gruneisen_parameter": -1.4, "slope_cm-1_per_GPa": -1.9, "kinetic_energy_and_motion": "O 37%, Ga 34%, Na 24%"}, {"frequency_cm-1": 89, "symmetry": "T2", "allowed_in": "Raman and infrared", "gruneisen_parameter": -1.1, "slope_cm-1_per_GPa": -1.7, "kinetic_energy_and_motion": "O 45%, Ga 31%"}, {"frequency_cm-1": 105, "symmetry": "T1", "allowed_in": "neither Raman nor infrared", "gruneisen_parameter": -0.8, "slope_cm-1_per_GPa": -1.3, "kinetic_energy_and_motion": "O 52%, Na 24%"}, {"frequency_cm-1": 115, "symmetry": "T2", "allowed_in": "Raman and infrared", "gruneisen_parameter": -1.0, "slope_cm-1_per_GPa": -1.8, "kinetic_energy_and_motion": "O 58%, Ga 18%"}, {"frequency_cm-1": 120, "symmetry": "E", "allowed_in": "Raman", "gruneisen_parameter": -0.9, "slope_cm-1_per_GPa": -1.8, "kinetic_energy_and_motion": "O 36%, Ga 34%, Na 25%"}, {"frequency_cm-1": 143, "symmetry": "T2", "allowed_in": "Raman and infrared", "gruneisen_parameter": 0.2, "slope_cm-1_per_GPa": 0.5, "kinetic_energy_and_motion": "Na 38%, Ga 27%, O 23%"}, {"frequency_cm-1": 145, "symmetry": "A2", "allowed_in": "neither Raman nor infrared", "gruneisen_parameter": -0.6, "slope_cm-1_per_GPa": -1.4, "kinetic_energy_and_motion": "Ga 66%, Si 17%, O 16%"}, {"frequency_cm-1": 156, "symmetry": "T1", "allowed_in": "neither Raman nor infrared", "gruneisen_parameter": 1.8, "slope_cm-1_per_GPa": 4.7, "kinetic_energy_and_motion": "O 34%, Na 30%, Ga 18%"}, {"frequency_cm-1": 176, "symmetry": "A1", "allowed_in": "Raman", "gruneisen_parameter": 3.23, "slope_cm-1_per_GPa": 9.4, "kinetic_energy_and_motion": "Na 84%, O 16%"}, {"frequency_cm-1": 176, "symmetry": "T1", "allowed_in": "neither Raman nor infrared", "gruneisen_parameter": 1.26, "slope_cm-1_per_GPa": 3.7, "kinetic_energy_and_motion": "Na 54%, O 38%"}, {"frequency_cm-1": 179, "symmetry": "T2", "allowed_in": "Raman and infrared", "gruneisen_parameter": 2.95, "slope_cm-1_per_GPa": 8.7, "kinetic_energy_and_motion": "Na 73%"}, {"frequency_cm-1": 185, "symmetry": "T1", "allowed_in": "neither Raman nor infrared", "gruneisen_parameter": 0.56, "slope_cm-1_per_GPa": 1.7, "kinetic_energy_and_motion": "Na 44%, O 44%"}, {"frequency_cm-1": 186, "symmetry": "E", "allowed_in": "Raman", "gruneisen_parameter": 2.26, "slope_cm-1_per_GPa": 7.0, "kinetic_energy_and_motion": "Na 97%"}, {"frequency_cm-1": 195, "symmetry": "T2", "allowed_in": "Raman and infrared", "gruneisen_parameter": 1.73, "slope_cm-1_per_GPa": 5.5, "kinetic_energy_and_motion": "Na 51%, Ga 22%, O 20%"}, {"frequency_cm-1": 204, "symmetry": "A2", "allowed_in": "neither Raman nor infrared", "gruneisen_parameter": 2.51, "slope_cm-1_per_GPa": 8.4, "kinetic_energy_and_motion": "Na 91%"}, {"frequency_cm-1": 207, "symmetry": "T2", "allowed_in": "Raman and infrared", "gruneisen_parameter": 1.94, "slope_cm-1_per_GPa": 6.6, "kinetic_energy_and_motion": "Na 61%, O 26%"}, {"frequency_cm-1": 209, "symmetry": "T1", "allowed_in": "neither Raman nor infrared", "gruneisen_parameter": 1.69, "slope_cm-1_per_GPa": 5.8, "kinetic_energy_and_motion": "O 37%, Na 32%, Ga 23%"}, {"frequency_cm-1": 229, "symmetry": "E", "allowed_in": "Raman", "gruneisen_parameter": 1.57, "slope_cm-1_per_GPa": 5.9, "kinetic_energy_and_motion": "Na 72%"}, {"frequency_cm-1": 230, "symmetry": "T1", "allowed_in": "neither Raman nor infrared", "gruneisen_parameter": 1.49, "slope_cm-1_per_GPa": 5.7, "kinetic_energy_and_motion": "Na 40%, Ga 39%, O 20%"}, {"frequency_cm-1": 246, "symmetry": "T2", "allowed_in": "Raman and infrared", "gruneisen_parameter": 0.43, "slope_cm-1_per_GPa": 1.7, "kinetic_energy_and_motion": "O 51%, Ga 28%, Na 19%"}, {"frequency_cm-1": 258, "symmetry": "T1", "allowed_in": "neither Raman nor infrared", "gruneisen_parameter": 0.27, "slope_cm-1_per_GPa": 1.1, "kinetic_energy_and_motion": "O 85%"}, {"frequency_cm-1": 262, "symmetry": "A1", "allowed_in": "Raman", "gruneisen_parameter": 1.02, "slope_cm-1_per_GPa": 4.4, "kinetic_energy_and_motion": "O 85%, Na 15%"}, {"frequency_cm-1": 271, "symmetry": "E", "allowed_in": "Raman", "gruneisen_parameter": -0.02, "slope_cm-1_per_GPa": -0.1, "kinetic_energy_and_motion": "O 80%"}, {"frequency_cm-1": 293, "symmetry": "T2", "allowed_in": "Raman and infrared", "gruneisen_parameter": 0.17, "slope_cm-1_per_GPa": 0.8, "kinetic_energy_and_motion": "O 67%, Ga 26%"}, {"frequency_cm-1": 313, "symmetry": "E", "allowed_in": "Raman", "gruneisen_parameter": 0.36, "slope_cm-1_per_GPa": 1.9, "kinetic_energy_and_motion": "O 65%, Ga 33%"}, {"frequency_cm-1": 317, "symmetry": "A2", "allowed_in": "neither Raman nor infrared", "gruneisen_parameter": 0.3, "slope_cm-1_per_GPa": 1.6, "kinetic_energy_and_motion": "O 73%"}, {"frequency_cm-1": 332, "symmetry": "T1", "allowed_in": "neither Raman nor infrared", "gruneisen_parameter": 1.05, "slope_cm-1_per_GPa": 5.7, "kinetic_energy_and_motion": "O 49%, Ga 22%, Si 18%"}, {"frequency_cm-1": 344, "symmetry": "T1", "allowed_in": "neither Raman nor infrared", "gruneisen_parameter": 1.6, "slope_cm-1_per_GPa": 9.1, "kinetic_energy_and_motion": "O 68%"}, {"frequency_cm-1": 346, "symmetry": "T2", "allowed_in": "Raman and infrared", "gruneisen_parameter": 0.93, "slope_cm-1_per_GPa": 5.3, "kinetic_energy_and_motion": "O 57%, Ga 23%, Si 18%"}, {"frequency_cm-1": 353, "symmetry": "T2", "allowed_in": "Raman and infrared", "gruneisen_parameter": 1.21, "slope_cm-1_per_GPa": 7.1, "kinetic_energy_and_motion": "O 60%, Si 17%, Ga 16%"}, {"frequency_cm-1": 452, "symmetry": "T2", "allowed_in": "Raman and infrared", "gruneisen_parameter": 0.35, "slope_cm-1_per_GPa": 2.6, "kinetic_energy_and_motion": "O 64%, Si 33%; bends SiO₄ groups"}, {"frequency_cm-1": 470, "symmetry": "A1", "allowed_in": "Raman", "gruneisen_parameter": 1.4, "slope_cm-1_per_GPa": 10.8, "kinetic_energy_and_motion": "O 99%; bends SiO₄ groups"}, {"frequency_cm-1": 473, "symmetry": "E", "allowed_in": "Raman", "gruneisen_parameter": 1.4, "slope_cm-1_per_GPa": 11.0, "kinetic_energy_and_motion": "O 92%; bends SiO₄ groups"}, {"frequency_cm-1": 475, "symmetry": "T1", "allowed_in": "neither Raman nor infrared", "gruneisen_parameter": 1.33, "slope_cm-1_per_GPa": 10.4, "kinetic_energy_and_motion": "O 76%, Ga 22%"}, {"frequency_cm-1": 486, "symmetry": "E", "allowed_in": "Raman", "gruneisen_parameter": 0.43, "slope_cm-1_per_GPa": 3.4, "kinetic_energy_and_motion": "O 76%, Si 20%; bends SiO₄ groups"}, {"frequency_cm-1": 494, "symmetry": "A2", "allowed_in": "neither Raman nor infrared", "gruneisen_parameter": 0.39, "slope_cm-1_per_GPa": 3.2, "kinetic_energy_and_motion": "O 79%, Si 18%; bends SiO₄ groups"}, {"frequency_cm-1": 541, "symmetry": "E", "allowed_in": "Raman", "gruneisen_parameter": 1.19, "slope_cm-1_per_GPa": 10.6, "kinetic_energy_and_motion": "O 68%, Si 24%; bends SiO₄ groups"}, {"frequency_cm-1": 555, "symmetry": "T2", "allowed_in": "Raman and infrared", "gruneisen_parameter": 1.07, "slope_cm-1_per_GPa": 9.8, "kinetic_energy_and_motion": "O 61%, Si 20%, Ga 19%; stretches Ga–O"}, {"frequency_cm-1": 575, "symmetry": "A2", "allowed_in": "neither Raman nor infrared", "gruneisen_parameter": 1.06, "slope_cm-1_per_GPa": 10.1, "kinetic_energy_and_motion": "O 62%, Si 19%, Ga 19%; bends SiO₄ groups"}, {"frequency_cm-1": 605, "symmetry": "T1", "allowed_in": "neither Raman nor infrared", "gruneisen_parameter": 0.62, "slope_cm-1_per_GPa": 6.2, "kinetic_energy_and_motion": "O 65%, Si 34%; bends SiO₄ groups"}, {"frequency_cm-1": 629, "symmetry": "T2", "allowed_in": "Raman and infrared", "gruneisen_parameter": 0.64, "slope_cm-1_per_GPa": 6.7, "kinetic_energy_and_motion": "O 58%, Si 30%; bends SiO₄ groups"}, {"frequency_cm-1": 639, "symmetry": "T2", "allowed_in": "Raman and infrared", "gruneisen_parameter": 0.65, "slope_cm-1_per_GPa": 6.9, "kinetic_energy_and_motion": "O 61%, Si 26%; bends SiO₄ groups"}, {"frequency_cm-1": 640, "symmetry": "T1", "allowed_in": "neither Raman nor infrared", "gruneisen_parameter": 0.67, "slope_cm-1_per_GPa": 7.1, "kinetic_energy_and_motion": "O 62%, Si 25%; bends SiO₄ groups"}, {"frequency_cm-1": 920, "symmetry": "A2", "allowed_in": "neither Raman nor infrared", "gruneisen_parameter": 0.46, "slope_cm-1_per_GPa": 7.0, "kinetic_energy_and_motion": "O 64%, Si 36%; stretches Si–O antisymmetrically"}, {"frequency_cm-1": 926, "symmetry": "T2", "allowed_in": "Raman and infrared", "gruneisen_parameter": 0.45, "slope_cm-1_per_GPa": 6.8, "kinetic_energy_and_motion": "O 68%, Si 32%; stretches Si–O antisymmetrically"}, {"frequency_cm-1": 942, "symmetry": "T2", "allowed_in": "Raman and infrared", "gruneisen_parameter": 0.46, "slope_cm-1_per_GPa": 7.1, "kinetic_energy_and_motion": "O 65%, Si 34%; stretches Si–O antisymmetrically"}, {"frequency_cm-1": 944, "symmetry": "T1", "allowed_in": "neither Raman nor infrared", "gruneisen_parameter": 0.34, "slope_cm-1_per_GPa": 5.3, "kinetic_energy_and_motion": "O 85%; stretches Si–O"}, {"frequency_cm-1": 949, "symmetry": "E", "allowed_in": "Raman", "gruneisen_parameter": 0.26, "slope_cm-1_per_GPa": 4.1, "kinetic_energy_and_motion": "O 97%; stretches Si–O symmetrically"}, {"frequency_cm-1": 953, "symmetry": "A1", "allowed_in": "Raman", "gruneisen_parameter": 0.23, "slope_cm-1_per_GPa": 3.6, "kinetic_energy_and_motion": "O 100%; stretches Si–O symmetrically"}, {"frequency_cm-1": 954, "symmetry": "T2", "allowed_in": "Raman and infrared", "gruneisen_parameter": 0.47, "slope_cm-1_per_GPa": 7.3, "kinetic_energy_and_motion": "O 66%, Si 34%; stretches Si–O antisymmetrically"}, {"frequency_cm-1": 960, "symmetry": "T1", "allowed_in": "neither Raman nor infrared", "gruneisen_parameter": 0.39, "slope_cm-1_per_GPa": 6.2, "kinetic_energy_and_motion": "O 78%, Si 20%; stretches Si–O"}, {"frequency_cm-1": 1026, "symmetry": "E", "allowed_in": "Raman", "gruneisen_parameter": 0.31, "slope_cm-1_per_GPa": 5.2, "kinetic_energy_and_motion": "O 69%, Si 31%; stretches Si–O antisymmetrically"}, {"frequency_cm-1": 1055, "symmetry": "T1", "allowed_in": "neither Raman nor infrared", "gruneisen_parameter": 0.31, "slope_cm-1_per_GPa": 5.4, "kinetic_energy_and_motion": "O 67%, Si 33%; stretches Si–O antisymmetrically"}], "bulk_modulus_GPa": 61}, "structure": {"cell": {"a": 9.001}, "sites": [["Na", "8e", 0.181, 0.181, 0.181], ["Ga", "6c", 0.25, 0.5, 0], ["Si", "6d", 0.25, 0, 0.5], ["O", "24i", 0.0696, 0.365, 0.6518], ["Br", "2a", 0, 0, 0]], "relaxed_in": "r²SCAN", "starting_structure": "a calculated one from the Materials Project"}, "ground_state": {"method": "r²SCAN", "program": "dft", "energy_above_hull_meV_per_atom": 0, "magnetic_order": "none"}, "notes_on_the_results": {"notes": ["A separate calculation of its harmonic spectrum, by frozen waves, found no imaginary mode at its own wavevectors."]}, "run_times": {"this_property": ["r²SCAN relaxation in a fixed cell, 3 runs (46 atoms, 54 k-points): from 17 s (1 step) to 45 s (5 steps) on 16 vCPUs (AMD EPYC), summing to 1.8 min.", "r²SCAN DFPT Γ-point phonons with their ground state, 3 runs (46 atoms, 3×3×3 k-mesh): 2.5 to 4.1 min each on 16 vCPUs (Intel Xeon), summing to 9.7 min.", "Together these used 3.1 vCPU-hours."]}}